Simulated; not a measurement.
{"formula": "CaAl2As2O7", "space_group": "R32", "property": "large polarons", "method": {"name": "r²SCAN, by Fröhlich's model and Feynman's solution of it, from the band masses, the Born charges and the vibrations at Γ", "program": "dft", "known_error": "In our tests on six simple semiconductors and halides, the electrons' coupling lay within 20% of the value that follows from measurements in five (listed by Devreese, arXiv:cond-mat/0004497) and was half of it in CuCl (whose measured phonon we took from memory), and holes, edges of d or f bands and compounds of Pb, Bi or Po weren't tested."}, "notes": ["Spin–orbit coupling is left out. Where an edge is made of the levels of As, other than s levels, it can change that carrier's mass severalfold, and the other values change with the mass.", "Masses are in electron masses, at the polar phonons' energy from each band edge, and α is the Fröhlich coupling. The model leaves out short-range forces, which can trap a carrier whatever its α.", "Here k is in the reciprocal vectors of the cell that is given.", "The remaining notes are on the crystal's structure and ground state.", "The gap in r²SCAN is typically 20 to 30% too narrow, by our tests."], "structure": {"cell": {"a": 5.112, "c": 22.973}, "sites": [["Ca", "3a", 0, 0, 0], ["Al", "6c", 0, 0, 0.4262], ["As", "6c", 0, 0, 0.2293], ["O", "3b", 0, 0, 0.5], ["O", "18f", 0.0134, 0.3859, 0.9352]], "relaxed_in": "r²SCAN", "starting_structure": "a calculated one from the Open Quantum Materials Database"}, "values": {"electron_frohlich_coupling": 3.98, "electron_polaron_binding_meV": 260, "electron_polaron_mass_m_e": null, "hole_frohlich_coupling": null, "hole_polaron_binding_meV": null, "hole_polaron_mass_m_e": null, "mean_longitudinal_polar_phonon_meV": 62}, "ground_state": {"method": "r²SCAN", "program": "dft", "energy_above_hull_meV_per_atom": 18, "magnetic_order": "none"}, "notes_on_the_results": {"notes": ["ε∞ is 3.03 and ε₀ is 7.02, and 1/ε∞ − 1/ε₀, as a mean over directions, is 0.186. The longitudinal polar modes that screen most lie between 25 and 102 meV. One mean stands for them only roughly.", "Electrons, at a point near k = (0.34, 0.34, 0): the conductivity mass is 1.4, and α uses ⟨√m⟩² = 2.0. Summed over the polar modes, α is 3.98, and with a mean phonon of 62 meV the length √(ħ/2mω) is 5.6 Å. The polaron is bound by 260 meV, and its mass is 6.4. With the band's anisotropy, the coupling adds to the polaron's mass, to first order, as α = 5.65 would in a round band. By direction and band, the masses run from about 0.85 to 89 or more, so one mass stands for them only roughly. The polaron's mass counts as no value, since at so strong a coupling it rises steeply with any error in α, and the carrier may trap itself.", "Holes, at Γ: the conductivity mass is 4.8, and α uses ⟨√m⟩² = 7.4. Summed over the polar modes, α is 7.94, and with a mean phonon of 62 meV the length √(ħ/2mω) is 2.9 Å. The polaron is bound by 599 meV, and its mass is 440. With the band's anisotropy, the coupling adds to the polaron's mass, to first order, as α = 13.69 would in a round band. By direction and band, the masses run from about 1.1 to 27 or more, so one mass stands for them only roughly. The polaron's binding and mass are unsure, since so strongly coupled a carrier may well trap itself and hop, which a large polaron's model doesn't describe. Many carriers would lie further from the edge than the band was followed, so the conductivity mass and the polaron's mass are rough. None of these numbers for the holes counts as a value, since in r²SCAN another valley at a point near k = (0.5, 0, 0.5), or a flat stretch of the band, lies within 0.05 eV of their edge, and the model leaves that out.", "Each band within 0.12 eV of an edge is calculated out to 0.4 Å⁻¹ from it, and interpolated smoothly between the calculated directions. The conductivity mass is from the carriers' mean squared speed in those bands, by Boltzmann's weights. Their kT is set to two fifths of the phonons' energy, so that a parabolic band's current would be carried at that energy.", "For the coupling and the range of masses, a band is taken as a parabola in each direction, which understates α and the polaron's mass where it flattens further out. Where it doesn't reach the phonons' energy, the parabola is fitted where it comes nearest to that, and is rough. In the coupling, a split-off band counts by its Boltzmann factor at 300 K, or is left out if it's over 0.04 eV away and flat in some direction. A polaron's mass is the conductivity mass times the factor that Feynman's whole solution gives for the ellipsoid that best fits its band."]}, "run_times": {"this_property": ["r²SCAN DFPT Γ-point phonons, permittivity and Born charges with their ground state (12 atoms, 49 k-points, further k-points of its own for the field's response): 20 s on 16 vCPUs (AMD EPYC).", "r²SCAN single point with band energies (12 atoms, 49 k-points, bands at 197 k-points): 10 s on 16 vCPUs (AMD EPYC).", "r²SCAN single point with band energies, 4 runs (12 atoms, 49 k-points): from 11 s (bands at 16 k-points) to 21 s (bands at 56 k-points) on 4 vCPUs (AMD EPYC), summing to 54 s.", "r²SCAN single point with band energies (12 atoms, 49 k-points, bands at 197 k-points): 50 s on 4 vCPUs (Intel Xeon).", "Together these used 15 vCPU-minutes."]}}